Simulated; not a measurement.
{"formula": "NaAt·2H2O", "space_group": "P-1", "property": "refractive index and optical absorption", "method": {"name": "r²SCAN+rVV10 by independent particles, moved to HSE06's gap, without excitons, local fields, phonons or spin–orbit coupling", "program": "dft", "known_error": "In our tests on 54 crystals with direct gaps over 1.2 eV, it missed the refractive index measured below the gap by 3% on average, while Abbe numbers were about a quarter too high, and absorption near the edge was often only half the measured."}, "notes": ["Local fields would lower the index and the absorption most for light polarised perpendicular to its layers. In our tests on four layered semiconductors, that index less the one within the layers was 0.2 to 0.6 too high, so a large birefringence may be half the real one, and a small one many times too small or of the wrong sign. If p, d or f levels of At form a band edge, spin–orbit coupling mixes them, which can shrink the spread between polarisations.", "The onsets share the error of HSE06's gap. We have no test against measurement on compounds of Po or At, and in our tests on 56 of Tl, Pb or Bi, HSE06 without spin–orbit coupling missed the measured gap by 0.5 eV on average, and was usually too wide.", "The remaining notes are on the crystal's structure and ground state.", "Nearly all the compounds of At from which the hull is built are copies of like elements' compounds, so a missing competing phase is likelier than usual.", "Spin–orbit coupling, left out unless a result names it, is strong in At. In our r²SCAN tests it raised four astatides' formation energies by 0.2 eV per At atom, lowered KAtF₄'s by as much, and narrowed the astatides' gaps by up to 0.9 eV.", "The gap in r²SCAN+rVV10 is typically 20 to 30% too narrow, by our tests.", "With spin–orbit coupling a gap in r²SCAN+rVV10 is usually too narrow, so it needn't be nearer the real one than the gap without."], "caution": "Some of these results are doubtful; see the notes after them.", "structure": {"cell": {"a": 5.896, "b": 7.218, "c": 7.253, "alpha": 109.75, "beta": 98.62, "gamma": 114.21}, "sites": [["Na", "2i", 0.1834, 0.3642, 0.0162], ["O", "2i", 0.2136, 0.7147, 0.2092], ["O", "2i", 0.3828, 0.5139, 0.7954], ["H", "2i", 0.2016, 0.7527, 0.3484], ["H", "2i", 0.2925, 0.3934, 0.6539], ["H", "2i", 0.3792, 0.8409, 0.2274], ["H", "2i", 0.3455, 0.6314, 0.7875], ["At", "2i", 0.1276, 0.8741, 0.7198]], "relaxed_in": "r²SCAN+rVV10", "starting_structure": "a guess, made by putting other elements into another crystal's structure, with its cell estimated from like compounds, by learned potentials and a fit to DFT's volumes"}, "values": {"refractive_index_at_long_wavelengths": 1.72, "electronic_permittivity": 2.97, "refractive_index_at_589_nm": 1.77, "refractive_index_at_589_nm_by_polarisation": {"at 13° from b": 1.74, "at 12° from a": 1.77, "nearly perpendicular to the ab plane": 1.78}, "birefringence_at_long_wavelengths": 0.036, "birefringence_at_589_nm": 0.043, "abbe_number": 23, "onset_of_direct_absorption_at_1_per_μm_eV": 4.09, "onset_above_band_gap_eV": 0.1, "onset_of_direct_absorption_at_10_per_μm_eV": 4.82, "direct_absorption_at_589_nm_per_μm": 0, "efficiency_of_an_ideal_solar_cell_0.5_μm_thick_by_direct_absorption_percent": 0.0}, "ground_state": {"method": "r²SCAN+rVV10", "program": "dft", "energy_above_hull_meV_per_atom": 0, "magnetic_order": "none"}, "notes_on_the_results": {"notes": ["Every transition is moved up by 0.54 eV, which makes the least direct gap 4.04 eV, as in HSE06. The band gap in HSE06 is 3.99 eV, and without phonons nothing is absorbed between the two.", "The transition across r²SCAN+rVV10's least direct gap, at Γ, is allowed: its Kane energy 2|p|²/m is 2.48 eV, as a mean over polarisations.", "Some polarisation reaches 1 per μm at 4.04 eV, and at 4.50 eV all of them do, a spread of 0.46 eV. The first polarisation lies at 33° from c and the last at 55° from a, 89° apart.", "Up to 11 eV, the mean ε₂, smoothed by 0.1 eV, has a peak of 4.5 at 7.0 eV.", "Spin–orbit coupling, which is left out, narrows the least direct gap by 0.77 eV, and may move the onsets by as much."]}, "run_times": {"this_property": ["HSE06 single point with band energies (16 atoms, 36 k-points, bands at 7 k-points): 33 s on 16 vCPUs (AMD EPYC).", "r²SCAN+rVV10 single point with independent-particle optics, 2 runs (16 atoms, 80 k-points): 13 s (1 k-point for the optics, 27 empty bands) and 3.7 min (52 empty bands, k·p interpolation between the k-points) on 16 vCPUs.", "Together these used 71 vCPU-minutes."]}}